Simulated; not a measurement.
{"formula": "EuMg2Sb2", "space_group": "P-3m1", "property": "a calculation that gave no result", "of": "relaxed structure and ground state", "method": {"name": "vdW-DF3-opt2", "program": "VASP 6.6.1", "in_general": "The crystal is relaxed with density functional theory in VASP, a plane-wave PAW code, using vdW-DF3-opt2, a nonlocal van der Waals functional, with spin. DFT starts from a learned potential's guess (PET-MAD or PET-OMat) where that lies near the starting structure, and from the starting structure too where the guess goes far. A few collinear magnetic orders are tried wherever a moment survives, and the relaxation keeps the starting symmetry unless such an order lowers it. All this is at 0 K, for perfectly ordered crystals, without zero-point energy, spin–orbit coupling or a Hubbard U. VASP gives the energies, forces and stresses, and our own optimiser moves the atoms and the cell, with the stress corrected for the finite cutoff."}, "notes": ["Its times may leave out other runs that it had begun."], "structure": {"relaxed_in": null, "starting_structure": "a measured one from the Crystallography Open Database", "before_relaxation": {"space_group": "P-3m1", "cell": {"a": 4.695, "c": 7.724}, "sites": [["Eu", "1a", 0, 0, 0], ["Mg", "2d", "1/3", "2/3", 0.3692], ["Sb", "2d", "1/3", "2/3", 0.7471]]}}, "notes_on_the_results": {"notes": ["The electrons did not reach self-consistency."]}, "run_times": {"this_calculation": ["VASP, vdW-DF3-opt2 single point, 9 runs (spin-polarised): from 4.2 min (5 atoms, 36 k-points, light settings) to 38 min (10 atoms, 225 k-points) on 16 vCPUs, summing to 1.9 h.", "VASP, vdW-DF3-opt2 single point (20 atoms, 96 k-points, spin-polarised, light settings): 21 min on 32 vCPUs (Intel Xeon).", "The learned potential PET-OMat, finite-difference Hessian to precondition DFT's relaxation (5 atoms): 8 s on 4 vCPUs (AMD EPYC).", "VASP, vdW-DF3-opt2 relaxation (5 atoms, 196 k-points, spin-polarised, 3 steps): 20 min on 16 vCPUs (AMD EPYC).", "VASP, vdW-DF3-opt2 single point with band energies, with its SCF unconverged, 2 runs (5 atoms, 450 k-points, spin-polarised): 19 to 44 min each on 16 vCPUs (AMD EPYC).", "VASP, check of an input that wasn't run, unfinished: 2 s on 16 vCPUs (AMD EPYC).", "Together these used 64 vCPU-hours."]}}